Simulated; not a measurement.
{"formula": "LaClF2", "space_group": "Cmcm", "property": "effective masses", "method": {"name": "r²SCAN without spin–orbit coupling or phonons, as the bare bands' conductivity masses, averaged over each edge's carriers at 300 K", "program": "The DFT code and BoltzTraP2 26.3.1"}, "notes": ["A carrier's mass is the harmonic mean over directions.", "The distance to the next band is the least at one k-point, among the states within 0.1 eV of the edge.", "A density-of-states mass gives the effective density of states at 300 K, and can lie under the conductivity mass where a band isn't parabolic.", "Values are capped at 50 mₑ. A heavier mass is only rough, and the interpolation's noise can make it far too light.", "Coordinates of k are in the reciprocal axes of the conventional cell.", "The remaining notes are on the crystal's structure and ground state.", "The gap of a halide in r²SCAN is typically 25 to 35% too narrow, by our tests."], "caution": "Some of these results are doubtful; see the notes after them.", "values": {"electron_mass_mₑ": 31, "electron_masses_by_direction_mₑ": {"along b": 18, "along c": 46, "along a": "over 50"}, "electron_density_of_states_mass_mₑ": 22, "effective_density_of_conduction_states_at_300_K_per_cm3": 2.6e+21, "conduction_bottom_at": "Γ", "distance_to_the_next_conduction_band_eV": 0.0, "hole_mass_mₑ": 3.0, "hole_masses_by_direction_mₑ": {"along c": 1.1, "along b": 20, "along a": "over 50"}, "hole_density_of_states_mass_mₑ": 10, "effective_density_of_valence_states_at_300_K_per_cm3": 7.9e+20, "valence_top_at": "near k = (0.34, 0, 0)", "distance_to_the_next_valence_band_eV": 0.42}, "structure": {"cell": {"a": 4.023, "b": 10.323, "c": 7.182}, "sites": [["La", "4c", 0, 0.2312, 0.25], ["Cl", "4c", 0, 0.9483, 0.25], ["F", "8f", 0, 0.3198, 0.5653]], "relaxed_in": "r²SCAN", "starting_structure": "a calculated one, made by putting other elements into a structure from the Materials Project or the Crystallography Open Database and relaxing it with the learned potential PET-OMat"}, "ground_state": {"method": "r²SCAN", "program": "dft", "energy_above_hull_meV_per_atom": 4, "magnetic_order": "none"}, "notes_on_the_results": {"notes": ["Electrons, whose edge lies at Γ: 17.6 mₑ along b, 46.0 along c and 54 along a, with a harmonic mean of 30.9. Their density-of-states mass, with all bands and valleys, is 22.0 mₑ. At the edge's own wavevector, the next band lies 0.06 eV higher. Among the states within 0.1 eV of the edge, that vertical distance falls to zero.", "Holes, whose edge lies at a point near k = (0.34, 0, 0): 1.06 mₑ along c, 20.1 along b and 53 along a, with a harmonic mean of 2.96. Their density-of-states mass, with all bands and valleys, is 10.0 mₑ. At the edge's own wavevector, the next band lies 0.77 eV lower. Among the states within 0.1 eV of the edge, that vertical distance falls to about 0.42 eV.", "HSE06 puts the conduction bottom at zone-boundary point k = (0, 1, 0), so the electrons' masses may differ from these."], "on_the_method": {"known_error": "We have no test on bands as narrow as its electrons', whose masses depend strongly on the functional, and whose real carriers often hop as small polarons, while in our tests the holes' masses of nine semiconductors were 13% off HSE06's."}}, "run_times": {"this_property": ["r²SCAN single point with band energies, 2 runs (8 atoms, 72 k-points): 6 s (bands at 1 k-point) and 10 s (bands at 70 k-points) on 4 vCPUs (AMD EPYC).", "r²SCAN single point with band energies, 4 runs (8 atoms, 72 k-points): from 6 s (bands at 251 k-points) to 9 s (bands at 320 k-points) on 16 vCPUs (AMD EPYC), summing to 31 s.", "BoltzTraP2, band interpolation and Boltzmann transport (8 atoms, 14 bands, 573 irreducible k-points): 14 s on 4 vCPUs (AMD EPYC).", "Together these used 10 vCPU-minutes."]}}